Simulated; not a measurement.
{"formula": "PdRhVS4", "space_group": "Imma", "property": "plasma frequency and Fermi velocity", "method": {"name": "r²SCAN", "program": "The DFT code and BoltzTraP2 26.3.1", "known_error": "In our tests on 28 metals, its plasma frequencies missed the measured ones by 13% in the median and were mostly too high, most of all in the magnets Fe and FeSn, at 1.7 and 2.6 times the measured."}, "notes": ["BoltzTraP2 interpolated the bands from 2744 irreducible k-points. The sums over the Fermi surface are at 300 K, without spin–orbit coupling. The plasma frequency is Drude's, unscreened. All electrons are taken to have one mean free path λ, which isn't calculated. Correlations that make electrons heavier are left out.", "These are the figures of the magnetic order that is given, and can change much with that order.", "The remaining notes are on the crystal's structure and ground state.", "Without a U, r²SCAN can turn an insulating sulfide or selenide with moments into a metal, as r²SCAN did GaV₄S₈ in our tests, though most such metals had no gap in HSE06 either.", "r²SCAN can give a metal moments that are too large, or that the real one lacks, and can choose the wrong order."], "structure": {"cell": {"a": 6.814, "b": 7.241, "c": 9.935}, "sites": [["Pd", "4e", 0, 0.25, 0.6303], ["Rh", "4a", 0, 0, 0], ["V", "4c", 0.25, 0.25, 0.25], ["S", "8h", 0, 0.0198, 0.24], ["S", "8i", 0.2272, 0.25, 0.0083]], "relaxed_in": "r²SCAN", "starting_structure": "a calculated one from the Alexandria database"}, "values": {"plasma_frequency_eV": 2.19, "rms_fermi_velocity_1e5_m_per_s": 2.15, "resistivity_times_mean_free_path_1e-16_ohm_m2": 24.6, "lowest_plasma_frequency_eV": 2.02, "highest_plasma_frequency_eV": 2.34, "resistivity_times_mean_free_path_along_best_axis_1e-16_ohm_m2": 23.0, "resistivity_times_mean_free_path_along_worst_axis_1e-16_ohm_m2": 28.1, "spin_polarisation_of_current_percent": -3}, "ground_state": {"method": "r²SCAN", "program": "dft", "energy_above_hull_meV_per_atom": 87, "magnetic_order": "ferromagnetic"}, "notes_on_the_results": {"notes": ["The plasma frequency is 2.34 eV along b, 2.21 along c and 2.02 along a, with a root mean square of 2.19.", "The resistivity times λ is 23.0 × 10⁻¹⁶ Ω m² along b, 23.4 along c and 28.1 along a, with a harmonic mean of 24.6.", "The mean plasma frequency is 1.52 eV for the majority spin and 1.58 eV for the minority spin, which add in squares. In these sums the two spins have 0.34 and 0.36 states per eV and atom, with root-mean-square velocities of 2.14 and 2.16 × 10⁵ m/s. With one relaxation time, the current's spin polarisation is 3%, in favour of the minority spin."]}, "run_times": {"this_property": ["r²SCAN single point with band energies, 15 runs (14 atoms, 384 k-points, spin-polarised): from 23 s (bands at 171 k-points) to 87 s (bands at 458 k-points) on 16 vCPUs, summing to 14 min.", "BoltzTraP2, band interpolation and Boltzmann transport, 5 runs (14 atoms): from 4 s (12 bands, 58 irreducible k-points) to 61 s (14 bands, 2,744 irreducible k-points) on 4 vCPUs, summing to 83 s.", "Together these used 3.8 vCPU-hours."]}}